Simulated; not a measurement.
{"property": "core-level binding energies and their shifts (XPS)", "surface": "fluorinated hexagonal La₂O₃(0001), with 15.0 F per nm²", "species": "The face's own top atoms, with nothing added.", "structure_from": "r²SCAN+rVV10 in our DFT code relaxed it.", "series": ["Core levels of fluorinated crystalline oxides, changing the oxide", "Core levels of hexagonal La₂O₃(0001), changing how the surface is ended"], "slab": "The slab was cut from the bulk crystal, with 2 layers of five planes, of which the lowest is held. Some of the top layer's O were each exchanged for two F, at places that were sought with the learned potential PET-MAD and ranked in r²SCAN+rVV10. That layer is an oxyfluoride, with about a quarter of the F below the surface. Its back is bare and relaxed. Here its cell has 45 O, 36 La and 18 F in all, on 1.20 nm². The ending has many forms. This is the lowest that a search found in this cell, and an adsorbate may bring about a lower one. The clean face is metastable, as a rearranged form of a slab of 99 atoms lies about 5.7 eV lower in r²SCAN+rVV10.", "definition": "A binding energy is the energy that takes one electron out of that atom's core shell, with the other electrons relaxed and the nuclei held, as in the main line of an X-ray photoelectron spectrum (XPS). It counts from the clean face's vacuum level, with the substrate's own lines held where they are on the clean face, as spectra are aligned in practice. A measured spectrum counts from the sample's Fermi level, and so lies several eV lower, so it's the distances between the lines here, the substrate's included, that compare with one. A shift is this line less the other, so that a positive one is a higher binding energy. Its initial-state part is the change in the depth of the shell's Kohn–Sham level without a hole, and its final-state part is the rest, which is negative where the hole is better screened. Satellites, multiplets and vibrations are left out.", "method": "Plane-wave PAW DFT in VASP 6.6.1, in r²SCAN, HSE06 and PBEsol, all on that one structure, with a cutoff of 450 eV, real-space projectors, Gaussian smearing of 0.05 eV, the Γ point, and the Coulomb kernel cut off across the vacuum. The PAW files are O, La and F. Each energy is the difference of two self-consistent total energies, with and without the hole (ΔSCF). The hole is spherical and has no spin, and the rest of the core is frozen. The runs have no spin. The electron leaves the slab. Our own classical correction turns the thin slab, with a hole in every cell, into a thick solid with one hole. It treats the hole as a charge in a layered dielectric (after Komsa and Pasquarello, Phys. Rev. Lett. 110, 095505, 2013), whose permittivity is the slab's own answer to a field in r²SCAN. With a hole the bands' fillings are held, with few or no empty bands, so VASP's warnings of too few bands and of their order are expected. The energy is minimised until a step gains under 3 meV, or for at most 16 steps (twice, if those still gain over 30), in PBEsol from the ground state's orbitals, and then in each other functional from the last one's. That aims at the state which grows out of the ground state, though where the hole pulls an empty level down, electrons can drift into it. Charges are Bader's, from critic2, and count the hole's own. They're only a rough guide to a shift, since a hole makes its atom's basin swell, and the border between two atoms of one element moves easily. A bond here is a distance within about 0.4 Å of the sum of two covalent radii.", "scale": "The calculation gives only differences, so each functional is made to match one measured line of each element, which no shift depends on: F 1s at 694.31 eV in HF gas (as given by Beach, 1985); O 1s at 539.9 eV in H2O gas (as given by Ozaki et al., 2016).", "known_errors": "Our lab check was on OH, water and small molecules on oxides, half of them on TiO₂. r²SCAN missed 14 measured shifts between two lines of one element in one sample by 0.30 eV on average, or 11% of their mean size (HSE06 by 0.31 eV and PBEsol by 0.29 eV), and by 1.1 at most, and had the right sign in 14 of the 14 of 0.2 eV or more. It missed 4 distances between lines of unlike elements by 0.34 eV on average, or 0.16% (HSE06 by 0.26 eV and PBEsol by 0.53 eV), and by 0.5 at most. That met our own marks. It had no case like this one, with such a species on this sort of substrate, so these values' errors may be larger. On the molecules by which we chose the PAW files, r²SCAN's shifts differed on average from those of all-electron PySCF, whose whole core relaxes, by 0.03 eV for F (3%; 8 molecules; 0.01 eV in the final-state part alone) and 0.03 eV for O (2%; 8 molecules; 0.05 eV in the final-state part alone). In tests on a few insulators and semiconductors, a line moved by 0.03 eV on average and 0.16 at most with the holes twice as far apart, at the same coverage (21 holes, in PBEsol); by 0.03 eV on average and 0.10 at most with a thicker slab (9 holes, in PBEsol); by 0.01 eV on average and 0.08 at most with a finer k-mesh (15 holes, in PBEsol); by 0.03 eV on average and 0.13 at most with a cutoff of 600 eV and exact projectors (9 holes, in r²SCAN). Between our thin slabs of one compound, the distance of the substrate's own lines from each other varies by up to about 0.4 eV (0.7 in SrTiO₃). A line also depends on its structure: bonds 0.02 Å shorter moved one molecule's Hf 4f by 0.22 eV.", "not_calculated": "La's line, which charge transfer splits in two.", "substrate": {"about": "Its own lines are of a hole on one atom near the clean slab's middle, which is only 6 Å under its outermost atoms, moved by their initial-state shifts to the mean of that element's atoms there.", "doubt": "The energy of the hole in O was slow to settle, so such a line, and the shifts from it, are less sure.", "binding_energy_eV": {"O 1s": {"r²SCAN": 534.39, "HSE06": 534.38, "PBEsol": 534.6}}, "standard_deviation_of_those_atoms'_levels_in_r²SCAN_eV": {"O": 0.12}, "electronic_permittivity_in_the_slab's_middle_in_r²SCAN": 4.2}, "lines": [{"line": "F 1s", "atom": "F1", "which_is": "F bonded to 2 La", "atoms_like_it_with_itself": 3, "bond_lengths_ang": {"La": [2.32, 2.33]}, "height_over_the_clean_face's_outermost_heavy_atom_ang": -0.1, "doubt": "Its energy was slow to settle, as La₂O₃'s is without a hole too, and so is a little less sure.", "binding_energy_eV": {"r²SCAN": 689.51, "HSE06": 689.48, "PBEsol": 689.51}, "in_r²SCAN": {"bader_charge_without_and_with_the_hole_e": [-0.78, -0.01], "range_of_the_like_atoms'_initial-state_shifts_from_this_one_eV": [-0.07, 0.3], "correction_for_the_hole's_images_already_included_eV": 2.92}}, {"line": "O 1s", "atom": "O2", "which_is": "O bonded to 4 La", "atoms_like_it_with_itself": 1, "bond_lengths_ang": {"La": [2.3, 2.35, 2.36, 2.4]}, "height_over_the_clean_face's_outermost_heavy_atom_ang": -2.3, "doubt": "Its energy was slow to settle, as La₂O₃'s is without a hole too, and so is a little less sure.", "binding_energy_eV": {"r²SCAN": 534.58, "HSE06": 534.58, "PBEsol": 534.81}, "shifts": [{"from": "the substrate's own line", "eV": {"r²SCAN": 0.19, "HSE06": 0.19, "PBEsol": 0.21}, "initial-state_part_in_r²SCAN_eV": -0.16, "final-state_part_in_r²SCAN_eV": 0.35}], "in_r²SCAN": {"bader_charge_without_and_with_the_hole_e": [-1.34, -0.83], "correction_for_the_hole's_images_already_included_eV": 2.7}}, {"line": "F 1s", "atom": "F3", "which_is": "F bonded to 3 La", "atoms_like_it_with_itself": 10, "bond_lengths_ang": {"La": [2.35, 2.45, 2.99]}, "height_over_the_clean_face's_outermost_heavy_atom_ang": -0.2, "doubt": "Its energy was slow to settle, as La₂O₃'s is without a hole too, and so is a little less sure.", "binding_energy_eV": {"r²SCAN": 690.09, "HSE06": 690.08, "PBEsol": 690.04}, "in_r²SCAN": {"bader_charge_without_and_with_the_hole_e": [-0.8, -0.01], "range_of_the_like_atoms'_initial-state_shifts_from_this_one_eV": [-0.33, 0.58], "correction_for_the_hole's_images_already_included_eV": 2.93}}, {"line": "F 1s", "atom": "F4", "which_is": "F bonded to 4 La", "atoms_like_it_with_itself": 4, "bond_lengths_ang": {"La": [2.45, 2.49, 2.54, 2.62]}, "height_over_the_clean_face's_outermost_heavy_atom_ang": -2.3, "doubt": "Its energy was slow to settle, as La₂O₃'s is without a hole too, and so is a little less sure.", "binding_energy_eV": {"r²SCAN": 690.48, "HSE06": 690.48, "PBEsol": 690.42}, "in_r²SCAN": {"bader_charge_without_and_with_the_hole_e": [-0.82, -0.06], "range_of_the_like_atoms'_initial-state_shifts_from_this_one_eV": [-0.01, 0.18], "correction_for_the_hole's_images_already_included_eV": 2.7}}, {"line": "O 1s", "atom": "O5", "which_is": "O bonded to 3 La", "atoms_like_it_with_itself": 2, "bond_lengths_ang": {"La": [2.33, 2.33, 2.42]}, "height_over_the_clean_face's_outermost_heavy_atom_ang": -2.8, "doubt": "Its energy was slow to settle, as La₂O₃'s is without a hole too, and so is a little less sure.", "binding_energy_eV": {"r²SCAN": 534.06, "HSE06": 534.02, "PBEsol": 534.27}, "shifts": [{"from": "the substrate's own line", "eV": {"r²SCAN": -0.33, "HSE06": -0.36, "PBEsol": -0.33}, "initial-state_part_in_r²SCAN_eV": -0.46, "final-state_part_in_r²SCAN_eV": 0.13}], "in_r²SCAN": {"bader_charge_without_and_with_the_hole_e": [-1.36, -0.84], "correction_for_the_hole's_images_already_included_eV": 2.68}}], "agreement_of_the_functionals": {"shifts_whose_sign_they_agree_on": 2, "shifts_whose_sign_they_disagree_on": 0, "their_mean_span": "0.03 eV, or 11% of the shifts' mean size"}, "structure": {"about": "In Å, with z along the outward normal. The atoms with lines are numbered, and the slab's nearest atoms follow.", "cell_ang": [[11.786, 0.0, 0.0], [-5.893, 10.207, 0.0], [0.0, 0.0, 22.0]], "atoms": ["F1 0.00 0.00 0.00", "O2 -1.96 4.81 -2.14", "F3 2.15 2.32 -0.09", "F4 0.41 1.63 -2.18", "O5 -5.19 1.94 -2.73", "La 0.07 4.02 -1.40", "La -1.73 0.28 -1.52", "La -3.87 1.27 -4.54", "La 2.03 0.11 -1.14", "La -5.74 0.32 -1.15", "La 3.91 3.68 -0.86", "La -2.29 7.02 -1.44", "La -3.72 3.39 -1.46", "La -1.93 4.74 -4.55", "La -0.08 1.36 -4.61", "F 2.25 3.39 -2.67", "F 5.82 4.44 -2.09", "F 2.03 5.05 -0.41", "F 1.71 -2.11 -0.39", "O -2.15 2.11 -3.10", "F 3.94 1.47 -2.02", "F -0.32 6.18 -0.34", "F -1.57 2.68 -0.36", "F -4.02 5.51 -0.38", "F -1.92 -1.99 -0.66", "O -4.20 6.33 -3.07", "O 0.56 5.83 -3.04", "F -3.67 1.21 -0.41", "O -0.17 -1.10 -2.92"]}, "run_times": ["the ground state of a slab in VASP, in PBEsol and then r²SCAN and then HSE06, with its answer to a field (99 atoms): 4,103 s on 16 vCPUs (AMD EPYC).", "a core hole of a slab in VASP, in PBEsol and then r²SCAN and then HSE06, 6 runs (99 atoms): 1,350 to 2,996 s each on 16 vCPUs (AMD EPYC)."]}